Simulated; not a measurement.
{"material": "amorphous Si₄₅B₃₇N₁₈ at 2.664 g/cm³", "family": "covalent amorphous films", "design": {"base": "Si", "second": "N", "second_percent": 18, "third": "B", "third_percent": 37, "fourth": null, "fourth_percent": 0, "packing": 104}, "nominal_atomic_percent": {"B": 37.0, "N": 18.0, "Si": 45.0}, "method": "One cell of this glass, which learned potentials quenched from the melt and DFT then relaxed. One cell's values scatter about the glass's. Springs hindered gas molecules from forming while it was hot, and where there is Si they also hinder any O from bonding to C or H. The density is an input. So fast a quench leaves far more dangling bonds than a real film has, and the composition may really crystallise or unmix. VASP then calculated the cells in r²SCAN+rVV10 at one k-point, without spin. A cell counts as relaxed if no force is over 0.15 eV/Å. A learned potential proposes how the ions follow a strain or a field, and directions in which it slides are pinned. That can leave one cell's modulus a fifth too high. The moduli are Voigt's averages, an upper bound. Neighbours are counted within 0.4 Å of the sum of their covalent radii but not across four-membered rings, and their means are over the atoms other than hydrogen. The mean bond length averages each kind of bond's median, and leaves out bonds to hydrogen. The formation energy is from the elements' crystals and molecules, whose runs had their own cutoff and k-meshes, with no correction. The electrons' responses are plain r²SCAN's. The spectrum is of independent electrons on a finer mesh, with the empty bands raised by HSE06's shift. The index is at 633 nm, from ε∞ in a finite field, with that spectrum's dispersion. A defect's absorption can pull a cell's index below √ε∞.", "check_against_measurements": {"summary": "Against measurements on deposited films, at their measured densities, this method's mean error, and its root-mean-square error in a change, were: Young's modulus 15% high and 31% (9 cases, and 4 with no value); index 31% high and 76% (10 cases, and 7 with no value); dielectric constant κ 4% low and 23% (13 cases, and 1 with no value). Over amorphous materials of all sorts, they were 1% high and 2% for 50 bond lengths, and 1% high and 13% for 53 coordination numbers. The index did no better than predicting no change. No formation energy or thermal conductivity was compared.", "properties": {"Young's modulus": {"bar": "missed, with an error in a change of 31%, against a bar of 22% and 143% for predicting no change", "least_change_taken_as_resolved": "37%"}, "dielectric constant κ": {"bar": "missed, with an error in a change of 23%, against a bar of 15% and 40% for predicting no change", "least_change_taken_as_resolved": "27%"}, "mean bond length": {"bar": "missed, with an error in a change of 2.7% among films, against a bar of 2% and 22% for predicting no change", "least_change_taken_as_resolved": "4%"}, "mean coordination number": {"bar": "missed, with an error in a change of 13% (15% among films), against a bar of 10% and 69% for predicting no change", "least_change_taken_as_resolved": "17%"}}, "failed": {"refractive index": "an error in a change of 76%, against a bar of 3.5% and 18% for predicting no change"}}, "atoms_in_the_cell": {"B": 38, "N": 18, "Si": 46}, "density_g_per_cm3": 2.664, "youngs_modulus_gpa": 198.607, "mean_coordination": 4.255, "mean_bond_length_angstrom": 1.943, "formation_energy_ev_per_atom": -0.072, "pressure_gpa": 3.395, "bulk_modulus_gpa": 140.896, "shear_modulus_gpa": 78.496, "hse06_gap_between_levels_at_gamma_ev": 0.409, "failures": ["It gave no response to a field. Its gap in r²SCAN is under 0.25 eV, which is too narrow for a finite field."], "structure_from_the_learned_potential": {"cubic_cell_side_angstrom": 10.681, "positions_angstrom": {"B": [[10.297, 0.314, 1.762], [5.956, 6.559, 1.748], [6.331, 0.483, 5.91], [7.021, 9.963, 7.037], [1.242, 0.837, 1.495], [6.272, 2.028, 9.493], [1.611, 8.206, 6.981], [0.169, 6.002, 1.7], [6.621, 9.932, 8.777], [7.062, 6.068, 4.735], [1.186, 4.93, 5.826], [5.199, 8.616, 10.455], [4.728, 0.702, 5.117], [8.928, 5.588, 10.6], [0.495, 8.832, 3.857], [9.973, 5.994, 3.15], [5.679, 5.104, 4.968], [6.7, 8.375, 9.62], [6.959, 5.114, 6.154], [0.035, 3.937, 0.366], [4.163, 3.193, 6.945], [6.101, 0.567, 4.143], [1.916, 2.438, 1.291], [0.279, 7.384, 2.817], [7.041, 10.564, 2.915], [4.207, 6.108, 5.301], [7.47, 6.845, 6.359], [2.262, 5.218, 9.514], [2.489, 10.476, 2.234], [2.219, 9.402, 3.529], [0.535, 1.642, 4.977], [4.991, 1.763, 3.691], [7.209, 4.13, 2.31], [5.479, 0.524, 9.078], [6.393, 8.448, 6.527], [1.78, 7.71, 3.751], [5.463, 6.728, 4.175], [7.18, 10.56, 1.195]], "N": [[3.068, 2.092, 9.366], [7.251, 7.292, 1.886], [5.03, 6.535, 2.763], [1.863, 6.602, 9.649], [10.209, 5.334, 0.48], [10.241, 6.293, 8.061], [6.039, 5.877, 0.382], [8.092, 4.547, 9.997], [9.573, 3.712, 7.699], [5.24, 6.002, 8.321], [1.577, 4.295, 8.662], [4.214, 7.627, 10.4], [1.152, 3.647, 1.202], [5.686, 3.092, 10.301], [7.641, 2.073, 8.965], [10.12, 2.851, 10.322], [3.52, 4.797, 10.182], [3.35, 2.497, 1.267]], "Si": [[2.085, 6.521, 2.145], [7.869, 8.791, 2.676], [2.548, 7.65, 0.201], [0.295, 4.768, 7.591], [3.797, 2.637, 5.072], [3.935, 3.124, 10.46], [0.051, 8.665, 5.82], [8.161, 0.503, 8.434], [1.124, 1.261, 6.868], [10.056, 9.027, 2.006], [8.161, 9.646, 10.352], [6.43, 7.208, 8.049], [6.771, 4.227, 0.405], [2.018, 9.947, 0.195], [7.028, 8.078, 4.722], [2.18, 6.696, 5.558], [8.871, 3.271, 9.184], [8.957, 10.016, 6.38], [2.444, 2.91, 7.962], [8.024, 5.792, 3.011], [7.586, 7.089, 0.13], [0.42, 4.116, 2.733], [5.001, 4.943, 6.929], [3.842, 5.324, 3.303], [1.565, 3.364, 4.656], [4.049, 1.074, 2.049], [3.429, 0.372, 9.184], [9.343, 2.338, 4.852], [5.611, 3.671, 3.489], [5.326, 10.547, 0.435], [9.409, 6.935, 6.641], [10.661, 1.217, 10.588], [2.457, 10.014, 7.179], [0.767, 0.26, 3.495], [8.536, 1.098, 1.925], [8.868, 3.167, 2.763], [10.164, 5.44, 5.031], [4.694, 6.02, 9.933], [8.061, 0.483, 4.581], [8.614, 3.996, 6.243], [3.447, 9.893, 5.062], [5.217, 1.538, 7.143], [4.69, 8.07, 5.589], [10.525, 9.073, 9.962], [0.766, 7.417, 8.579], [10.457, 0.232, 8.492]]}}, "structure_relaxed_by_dft": {"cubic_cell_side_angstrom": 10.681, "positions_angstrom": {"B": [[10.319, 0.197, 1.704], [5.964, 6.559, 1.737], [6.326, 0.554, 5.936], [7.07, 10.069, 7.067], [1.261, 0.787, 1.418], [6.262, 2.015, 9.504], [1.678, 8.204, 7.042], [0.132, 5.989, 1.692], [6.618, 9.912, 8.796], [7.068, 6.099, 4.74], [1.231, 4.966, 5.851], [5.215, 8.598, 10.467], [4.732, 0.69, 5.086], [8.916, 5.575, 10.567], [0.5, 8.825, 3.918], [9.963, 5.905, 3.155], [5.683, 5.112, 4.971], [6.707, 8.355, 9.63], [6.972, 5.132, 6.165], [0.019, 3.928, 0.348], [4.131, 3.192, 6.932], [6.148, 0.604, 4.199], [1.899, 2.408, 1.293], [0.291, 7.352, 2.849], [7.075, 10.629, 2.943], [4.231, 6.124, 5.297], [7.494, 6.828, 6.389], [2.245, 5.223, 9.563], [2.524, 10.467, 2.246], [2.191, 9.446, 3.551], [0.56, 1.669, 4.946], [4.974, 1.74, 3.672], [7.166, 4.104, 2.321], [5.469, 0.514, 9.108], [6.418, 8.54, 6.56], [1.793, 7.719, 3.795], [5.497, 6.774, 4.179], [7.169, 10.48, 1.232]], "N": [[3.044, 2.101, 9.375], [7.288, 7.253, 1.866], [5.043, 6.604, 2.755], [1.847, 6.607, 9.715], [10.197, 5.322, 0.459], [10.252, 6.32, 8.054], [6.03, 5.862, 0.377], [8.074, 4.524, 9.986], [9.575, 3.732, 7.688], [5.2, 6.011, 8.318], [1.557, 4.306, 8.704], [4.21, 7.62, 10.431], [1.113, 3.613, 1.225], [5.667, 3.086, 10.294], [7.626, 2.052, 8.956], [10.104, 2.839, 10.305], [3.506, 4.798, 10.219], [3.332, 2.486, 1.286]], "Si": [[2.064, 6.502, 2.18], [7.796, 8.791, 2.625], [2.561, 7.644, 0.258], [0.307, 4.78, 7.602], [3.793, 2.679, 5.035], [3.913, 3.12, 10.48], [0.155, 8.76, 5.887], [8.176, 0.482, 8.431], [1.139, 1.281, 6.827], [10.025, 8.972, 2.139], [8.141, 9.673, 10.363], [6.388, 7.222, 8.028], [6.759, 4.204, 0.407], [2.016, 9.95, 0.128], [7.096, 8.124, 4.743], [2.243, 6.725, 5.616], [8.861, 3.255, 9.16], [8.779, 9.615, 6.11], [2.427, 2.929, 7.969], [8.003, 5.777, 3.009], [7.557, 7.026, 0.094], [0.345, 4.074, 2.745], [5.028, 4.94, 6.918], [3.864, 5.371, 3.278], [1.561, 3.42, 4.63], [4.047, 1.059, 2.024], [3.432, 0.388, 9.161], [9.349, 2.342, 4.864], [5.545, 3.703, 3.482], [5.34, 10.542, 0.413], [9.449, 6.967, 6.623], [10.67, 1.214, 10.536], [2.495, 10.061, 7.189], [0.738, 0.251, 3.485], [8.584, 1.018, 1.931], [8.815, 3.106, 2.722], [10.205, 5.474, 5.052], [4.673, 6.015, 9.935], [8.091, 0.484, 4.564], [8.629, 4.012, 6.216], [3.433, 9.921, 5.067], [5.268, 1.591, 7.224], [4.716, 8.105, 5.582], [10.535, 9.172, 9.842], [0.776, 7.427, 8.62], [10.436, 0.302, 8.388]]}}, "run_times": ["melt and quenches on learned NEPs in LAMMPS, and an anneal on PET-MAD-S 1.6, 6 runs (98 to 102 atoms): 4,528 to 6,436 s each on 4 vCPUs (AMD EPYC).", "r²SCAN+rVV10 relaxation in VASP, 6 runs (98 to 102 atoms): 361 to 1,093 s each on 16 vCPUs (AMD EPYC, Intel Xeon).", "r²SCAN response to a field in VASP, 3 runs (98 to 102 atoms): 1,039 to 2,110 s each on 16 vCPUs (AMD EPYC, Intel Xeon).", "r²SCAN+rVV10 force constants in VASP, 3 runs (98 to 102 atoms): 548 to 569 s each on 16 vCPUs (AMD EPYC).", "r²SCAN+rVV10 elastic constants in VASP, 6 runs (98 to 102 atoms): 591 to 1,033 s each on 16 vCPUs (AMD EPYC, Intel Xeon).", "HSE06 levels in VASP, 4 runs (98 to 102 atoms): 70 to 97 s each on 16 vCPUs (AMD EPYC, Intel Xeon).", "r²SCAN optical spectrum in VASP, 4 runs (98 to 102 atoms): 279 to 432 s each on 16 vCPUs (AMD EPYC).", "r²SCAN response to a field in VASP, with no result: 65 s on 16 vCPUs (AMD EPYC)."]}